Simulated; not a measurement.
{"fragment": "H2", "formula": "H2", "covered_by": "N(CH3)2*, 3 in the cell, or 2.9 a nm²", "face": "IrAl(110)", "about": "Part of a network of reactions for the thermal atomic layer deposition of IrAl on itself. The slab was cut from the crystal at rev-vdW-DF2's lattice (a = 3.006 Å), and is 6.5 Å thick, with its lowest 50% of atoms held and Al and Ir outermost. In rev-vdW-DF2 it had the lowest surface energy, by only 1 to 3%, of 8 endings of 5 low-index faces that aren't polar, each in its smallest cell, at chemical potentials midway between those of the film's equilibria with its two neighbouring solids. In rev-vdW-DF2's tests of this slab with Cl, CO and an adatom, a finer k-mesh than the energies' moved an energy of adsorption by up to 0.04 eV (2.2%), a wider cell (where the site was the same) by 0.02 eV (1.0%), and more held layers by 0.08 eV (4.1%), where the percentages are of those energies' mean size.", "method": "Plane-wave PAW DFT in our DFT code. rev-vdW-DF2 made the structures and vibrations, from starts that learned potentials proposed, and r²SCAN+rVV10, optB88-vdW and RPBE are single points on those structures. optB88-vdW is close kin to rev-vdW-DF2, so their agreement shows little. RPBE has no dispersion, so it binds large fragments too weakly, to the slab and to each other. A star marks what is adsorbed. Energies are electronic, with no zero-point energy unless they say so. PET-MAD ran with D3 dispersion. The slab is Al32Ir32, with its lowest 32 atoms held, in a cell of 1.02 nm² by 22.5 Å, with a dipole correction. Its k-mesh is 2×2 shifted for structures and 3×3 for energies, which are extrapolated from a Gaussian smearing of 0.2 eV. Each energy had a search for lower electronic states. rev-vdW-DF2's also tested for a magnet, and the other methods have spin only where it found one. In a bond or a structure the slab's atoms are marked (s) and the layer's (l), and z is from the slab's highest atom under the layer alone. Atoms count as bonded within 1.22 times the sum of their covalent radii plus 0.1 Å, and hollows of different stacking aren't told apart. Wavenumbers are with the slab held still, so by the reduced mass the stretch of a bond to one of its atoms is too low, by up to about half where that atom is much the lighter. The layer is held still too, so the stretch of a heavy atom's bond to one of its light atoms can be several times too low. The layer's copies are spectators, and whatever the equation names is added to them. Every structure has that same count, which stay whole on the slab but are arranged anew, and its energy is taken against the layer alone, as its own search arranged it, which needn't be the lowest way. What is added can squeeze the spectators into the rest of a small cell, which can cost more than on a wide face at this coverage. Only a metal atom that is added, bare or in a complex, may bond to spectators, and not if one of its ligands is their like. Any other bond to one counts as another species, and so as another step. Whether such a layer would form, or last at a process's temperature, isn't tested here.", "the_layer_alone_in_rev-vdW-DF2": {"copies_by_their_bonds": {"N to 1 Al and 1 Ir": 3}}, "known_errors": ["Against 9 binding energies of H, O and small molecules on Ru, Rh and Ir, derived from measurements, the mean absolute error was 0.33 eV (29% of the mean size) in rev-vdW-DF2, 0.49 (43%) in r²SCAN+rVV10, 0.33 (29%) in optB88-vdW and 0.29 (25%) in RPBE. In rev-vdW-DF2, all of them were too strong. RPBE's error is mostly that of NH₃ and two alkanes, which it binds too weakly or not at all. In rev-vdW-DF2, 7 differences between them of over 0.2 eV (0.61 on average) were 25% off, and 100% had the right sign. So rev-vdW-DF2 missed our pass mark (0.2 eV and 25%, with differences under 50% off and 85% right in sign). Trends between faces are barely tested. No measured case had a halogen, a precursor or a large ligand, or was on Mo or a compound.", "That check is of clean faces. Among spectators only two values were checked, water's binding among O on Ru and CO's barrier to burning among O on Rh (with 0.44 of a layer, against the measured 0.5), and the mean absolute error was 0.18 eV (20% of the mean size) in rev-vdW-DF2, 0.33 (37%) in r²SCAN+rVV10, 0.18 (21%) in optB88-vdW and 0.27 (30%) in RPBE. These are too few for a pass.", "A lower arrangement may exist. A fragment that is no step's reactant has seldom had such a start.", "Of 161 random states and tops on covered faces, a search twice as long from another seed found one lower by over 0.1 eV for 29 (18%), by 1.12 eV at most, and only a higher one for 25. It found one for 1 of the 2 that had none.", "In 14 random cases with no spin in the narrower cells, VASP's r²SCAN+rVV10 gave the saddles' heights over their two ends within 0.008 eV of this program's on average (1.0% of their mean size), and 0.04 eV at worst."], "search": "The learned potential PET-MAD relaxed 56 starts, and then 32 changes to the lowest. The starts brought the free molecule down onto the layer or into a hole in it, or took its poses from the clean face, so a lower form may lie behind a barrier. Some were set aside, as it broke up (1 start). Another learned potential relaxed the lowest again. DFT relaxed 5 of the proposed structures.", "reaction": "H2(g) → H2*", "its_energy_eV": {"covered": {"rev-vdW-DF2": -0.08, "r²SCAN+rVV10": -0.07, "optB88-vdW": -0.1, "RPBE": 0.0, "range": "0.10 eV, of values near zero (0.03 eV without RPBE)", "signs": "too near zero to tell"}}, "in_rev-vdW-DF2": {"bonded": "it lies clear of the slab", "bonds_to_the_slab_Å": "none, and the nearest contact is 3.41 Å", "own_bonds_Å": {"H1–H2": 0.75}, "bader_charge_e": -0.02, "bader_charges_e": {"H1": -0.02, "H2": 0.01}, "work_function_eV": {"the_layer_alone": 3.7, "with_it": 3.71}, "wavenumbers_cm-1": "68 105 118 181 227 4240", "to_the_nearest_spectators_Å": ["H2–H(l) 3.24", "H1–H(l) 3.25", "H1–H(l) 3.28"], "structure_Å": "H1 0.00 0.00 3.71; H2 0.39 -0.07 3.07; H(l) 0.20 3.14 2.70; H(l) -3.02 0.75 2.78; H(l) -0.94 -3.10 3.17"}, "notes": ["So that value says nothing of the layer's effect, and isn't given."], "run_times": ["a search for a fragment's layers with the learned potential PET-MAD (136 atoms): 3,803 s on 16 vCPUs (AMD EPYC).", "anneals by molecular dynamics, and relaxations with a learned potential, and not DFT (91 atoms): 115 s on one shared H100.", "relaxations with a learned potential, and not DFT, 2 runs (91 to 93 atoms): 1 s each on one shared H100.", "rev-vdW-DF2 relaxation of a slab in our DFT code, 10 runs (91 to 93 atoms): 37 to 377 s each on 16 vCPUs (AMD EPYC, Intel Xeon).", "rev-vdW-DF2 single point on a slab in our DFT code, with a search for lower electronic states, 4 runs (91 to 93 atoms): 17 to 442 s each on 16 vCPUs (AMD EPYC, Intel Xeon).", "a search for a fragment's poses with the learned potential PET-MAD (66 atoms): 129 s on 16 vCPUs (AMD EPYC).", "a search for a fragment's poses among spectators with the learned potential PET-MAD (93 atoms): 183 s on 16 vCPUs (AMD EPYC).", "r²SCAN+rVV10 single point on a slab in our DFT code, with a search for lower electronic states, 2 runs (91 to 93 atoms): 119 to 316 s each on 16 vCPUs (Intel Xeon).", "optB88-vdW single point on a slab in our DFT code, with a search for lower electronic states, 2 runs (91 to 93 atoms): 33 to 82 s each on 16 vCPUs (AMD EPYC, Intel Xeon).", "RPBE single point on a slab in our DFT code, with a search for lower electronic states, 2 runs (91 to 93 atoms): 20 to 29 s each on 16 vCPUs (AMD EPYC).", "rev-vdW-DF2 force constants of an adsorbate by finite differences in our DFT code (93 atoms): 363 s on 16 vCPUs (Intel Xeon)."]}